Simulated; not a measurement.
{"formula": "BiGaO3", "space_group": "R-3", "property": "one free layer's structure and bands, and the energy to peel it off the crystal", "method": {"name": "r²SCAN+rVV10, with HSE06 for the gap that is marked so", "program": "dft", "known_error": "In our tests its exfoliation energies lay within the wide scatter of measurements for three crystals and 35% under the one measurement for a fourth, the gaps of 11 monolayers were on average a fifth narrower than tunnelling spectra give on a substrate (which itself narrows them), and the ionisation energies of three dichalcogenides were within 0.15 eV of the usual values on a substrate, so that with the narrow gaps their affinities came out 0.4 to 0.6 eV too large, while wide-gap BN's ionisation energy was 1.5 eV too small. Those tests were all without HSE06."}, "notes": ["The layer's other figures leave out spin–orbit coupling.", "The layer was relaxed with about 14 Å of vacuum between its images, keeping its symmetry, and wasn't tested for distortions or unstable vibrations. Its cell is converged to about 0.3% by its stress, with any steps made between relaxations in fixed cells.", "The space group and the ground state are the bulk crystal's, as are the sizes of the errors in the later notes, though their warnings about the method hold for the layer too.", "The remaining notes are on the crystal's structure and ground state.", "Without spin–orbit coupling, a wide gap in r²SCAN+rVV10 of an oxide of Bi is typically within about 10% of the measured edge of absorption.", "With spin–orbit coupling a gap in r²SCAN+rVV10 is usually too narrow, so it needn't be nearer the real one than the gap without."], "caution": "Some of these results are doubtful; see the notes after them.", "structure": {"free_layer": {"layer_group_in_its_standard_setting": "p-31m", "cell": {"a": 5.095, "b": 5.095, "gamma": 120.0}, "columns": ["element", "x", "y", "height_Å"], "atoms": [["Bi", 0.0, 0.0, -2.076], ["Bi", 0.0, 0.0, 2.076], ["Ga", 0.3333, 0.6667, 0.0], ["Ga", 0.6667, 0.3333, 0.0], ["O", 0.0, 0.3587, -1.092], ["O", 0.3587, 0.0, -1.092], ["O", 0.6413, 0.6413, -1.092], ["O", 0.0, 0.6413, 1.092], ["O", 0.3587, 0.3587, 1.092], ["O", 0.6413, 0.0, 1.092]], "relaxed_in": "r²SCAN+rVV10"}, "bulk_crystal": {"cell": {"a": 5.131, "c": 19.093}, "sites": [["Bi", "6c", 0, 0, 0.108], ["Ga", "6c", 0, 0, 0.3339], ["O", "18f", 0.0008, 0.3606, 0.943]], "relaxed_in": "r²SCAN+rVV10", "starting_structure": "a calculated one from the Open Quantum Materials Database"}}, "values": {"exfoliation_energy_meV_per_Å2": 19.6, "exfoliation_energy_meV_per_atom": 45, "layer_band_gap_eV": 4.02, "layer_gap_is_direct": false, "layer_least_direct_gap_eV": 4.16, "layer_valence_top_at": "K", "layer_conduction_bottom_at": "Γ", "layer_band_gap_hse06_eV": 4.49, "layer_band_gap_with_spin_orbit_eV": 3.81, "layer_ionisation_energy_eV": 4.96, "layer_electron_affinity_eV": 0.94, "layer_magnetic_order": "none", "layer_thickness_between_outermost_nuclei_Å": 4.15, "layer_strain_when_freed_percent": -0.7, "layer_spacing_in_the_crystal_Å": 6.36, "shortest_contact_between_layers_Å": 3.61}, "ground_state": {"method": "r²SCAN+rVV10", "program": "dft", "energy_above_hull_meV_per_atom": 75, "magnetic_order": "none"}, "notes_on_the_results": {"notes": ["Where the edges lie is less sure than the gap, since other valleys may come close.", "In HSE06, by the DFT code, at the same positions and without spin–orbit coupling, the layer's gap is 4.49 eV, indirect by 0.13 eV. The crystal's gap in HSE06 is 4.16 eV.", "In the DFT code's r²SCAN+rVV10, the layer's gap is 3.81 eV with spin–orbit coupling and 4.01 eV without.", "The lowest empty level lies so near the vacuum's that it may be a diffuse state, which spreads out from the layer's faces. Its depth, and so the gap and the affinity, can depend much on the functional.", "The shortest contact between the crystal's layers is Bi–O, which may be partly a chemical bond, unlike those in the van der Waals crystals of our tests.", "The remaining notes are on the crystal's structure and ground state.", "Another structure of this formula, a measured one (COD 4002370) in space group Pcca, lies 59 meV per atom below the crystal."]}, "run_times": {"this_property": ["r²SCAN+rVV10 single point, 5 runs (10 atoms): from 6 s (25 k-points, cell with vacuum) to 13 s (5×5×5 k-mesh) on 4 vCPUs (AMD EPYC), summing to 43 s.", "r²SCAN+rVV10 relaxation in a fixed cell, 3 runs (10 atoms, 25 k-points, cell with vacuum, 5 steps): 9 to 11 s each on 4 vCPUs (AMD EPYC), summing to 30 s.", "r²SCAN+rVV10 single point with band energies, 2 runs (10 atoms, 25 k-points, bands at 37 k-points, cell with vacuum): 7 s each on 16 vCPUs (AMD EPYC).", "r²SCAN+rVV10 single point with band energies, 4 runs (10 atoms, 25 k-points, cell with vacuum): from 10 s (bands at 15 k-points) to 17 s (bands at 22 k-points) on 4 vCPUs (AMD EPYC), summing to 52 s.", "HSE06 single point with band energies, 2 runs (10 atoms): 9 s (49 k-points, bands at 5 k-points) and 17 s (16 k-points, bands at 4 k-points, cell with vacuum) on 16 vCPUs (AMD EPYC).", "r²SCAN+rVV10+SOC single point with band energies, 2 runs (10 atoms, 32 k-points, cell with vacuum): 7 s (bands at 9 k-points) and 8 s (with a search for the band edges over many further k-points) on 16 vCPUs (AMD EPYC).", "Together these used 23 vCPU-minutes."]}}